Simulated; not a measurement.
{"formula": "ZrFeP", "space_group": "P-62m", "property": "plasma frequency and Fermi velocity", "method": {"name": "r²SCAN", "program": "The DFT code and BoltzTraP2 26.3.1", "known_error": "In our tests on 28 metals, its plasma frequencies missed the measured ones by 13% in the median and were mostly too high, most of all in the magnets Fe and FeSn, at 1.7 and 2.6 times the measured."}, "notes": ["BoltzTraP2 interpolated the bands from 364 irreducible k-points. The sums over the Fermi surface are at 300 K, without spin–orbit coupling, averaged over magnetic domains. The plasma frequency is Drude's, unscreened. All electrons are taken to have one mean free path λ, which isn't calculated. Correlations that make electrons heavier are left out.", "These are the figures of the magnetic order that is given, and can change much with that order.", "The remaining notes are on the crystal's structure and ground state.", "r²SCAN puts the magnetic metals Cr, Fe and Co too low in energy beside many of their compounds, so one that has been made can seem unstable, most of all where that element is among its competing phases.", "r²SCAN can give a metal moments that are too large, or that the real one lacks, and can choose the wrong order."], "caution": "The crystal's structure or ground state is in some doubt; see the notes after the results.", "values": {"plasma_frequency_eV": 1.94, "rms_fermi_velocity_1e5_m_per_s": 2.54, "resistivity_times_mean_free_path_1e-16_ohm_m2": 36.2, "lowest_plasma_frequency_eV": 1.29, "highest_plasma_frequency_eV": 2.83, "resistivity_times_mean_free_path_along_best_axis_1e-16_ohm_m2": 18.6, "resistivity_times_mean_free_path_along_worst_axis_1e-16_ohm_m2": 68.3}, "structure": {"cell": {"a": 6.508, "c": 3.556}, "sites": [["Zr", "3f", 0.4063, 0, 0], ["Fe", "3g", 0.7514, 0, 0.5], ["P", "1a", 0, 0, 0], ["P", "2d", "1/3", "2/3", 0.5]], "relaxed_in": "r²SCAN", "starting_structure": "a calculated one from the Open Quantum Materials Database"}, "ground_state": {"method": "r²SCAN", "program": "dft", "energy_above_hull_meV_per_atom": 22, "magnetic_order": "antiferromagnetic"}, "notes_on_the_results": {"notes": ["The plasma frequency is 1.29 eV in the ab plane and 2.83 along c, with a root mean square of 1.94. On their own k-mesh, these sums have 0.32 states per eV and atom at the Fermi level.", "The resistivity times λ is 68.3 × 10⁻¹⁶ Ω m² in the ab plane and 18.6 along c, with a harmonic mean of 36.2.", "The remaining notes are on the crystal's structure and ground state.", "A non-collinear magnetic order, of which none was calculated, is likely to be lower.", "In its magnetic order, a distortion strains the crystal by up to 0.3% and shifts atoms by up to 0.02 Å, which is averaged out in the structure that is given."]}, "run_times": {"this_property": ["r²SCAN single point with band energies, 5 runs (18 atoms, 360 k-points, spin-polarised): from 26 s (bands at 60 k-points) to 3.3 min (bands at 320 k-points) on 16 vCPUs, summing to 7.9 min.", "BoltzTraP2, band interpolation and Boltzmann transport, 3 runs (18 atoms, 14 bands): from 4 s (60 irreducible k-points) to 6 s (364 irreducible k-points) on 4 vCPUs (AMD EPYC), summing to 15 s.", "Together these used 2.1 vCPU-hours."]}}